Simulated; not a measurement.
{"formula": "SnH4", "space_group": "C2/c", "property": "spin–orbit splittings at the band edges", "method": {"name": "r²SCAN with spin–orbit coupling", "program": "dft", "known_error": "In our tests on 11 semiconductors with no atom heavier than tellurium, r²SCAN's split-off energies were typically 5% under the measured ones (in Carrier and Wei, arXiv:cond-mat/0403409), while its gaps are usually too narrow, and its spin splittings have had only one test against measurement (Sakano et al., arXiv:1205.3005)."}, "notes": ["The bands, and so the gap, were made self-consistent with spin–orbit coupling, with no atom moved.", "The crystal has an inversion, which with time reversal keeps every level twofold, so no band's spins are split.", "Coordinates of k are in the reciprocal axes of the conventional cell.", "The remaining notes are on the crystal's structure and ground state.", "A real form can lie above another if it is made at high pressure or temperature. DFT can also misrank two forms, as r²SCAN puts rutile above anatase, and hcp Co above bcc.", "In a crystal of molecules, the gap in r²SCAN+rVV10 was typically 35 to 45% narrower than by G₀W₀ in our tests."], "values": {"r²SCAN_gap_without_the_coupling_eV": 5.18, "r²SCAN_gap_with_the_coupling_eV": 5.16, "valence_top_at": "Γ", "conduction_bottom_at": "near k = (0.51, 0.49, −0.36)", "valence_spin_splitting_meV": 0, "valence_spin_splitting_coefficient_α_eV_Å": 0, "conduction_spin_splitting_meV": 0, "conduction_spin_splitting_coefficient_α_eV_Å": 0}, "structure": {"cell": {"a": 8.839, "b": 4.413, "c": 8.859, "beta": 121.92}, "sites": [["Sn", "4e", 0, 0.0444, 0.25], ["H", "8f", 0.0472, 0.2694, 0.4268], ["H", "8f", 0.1798, 0.1797, 0.8055]], "relaxed_in": "r²SCAN+rVV10", "starting_structure": "a measured one, of the deuterated compound, from the Crystallography Open Database"}, "ground_state": {"method": "r²SCAN+rVV10", "program": "dft", "energy_above_hull_meV_per_atom": 259, "magnetic_order": "none"}, "notes_on_the_results": {"notes": ["Without the coupling, neither edge is a threefold level that lies clear of the other bands, so no split-off energy is given.", "The remaining notes are on the crystal's structure and ground state.", "Another structure of this formula, one from the Materials Project in space group Cmcm, lies 53 meV per atom below the crystal."]}, "run_times": {"this_property": ["r²SCAN single point, 2 runs (10 atoms): 3 s (64 k-points) and 9 s (288 k-points) on 4 vCPUs.", "r²SCAN single point with band energies (10 atoms, 64 k-points, bands at 150 k-points): 13 s on 16 vCPUs (Intel Xeon).", "r²SCAN single point with band energies, 2 runs (10 atoms, 64 k-points): 6 s (bands at 78 k-points) and 9 s (bands at 34 k-points) on 4 vCPUs (Intel Xeon).", "r²SCAN+SOC single point with band energies (10 atoms, 64 k-points, with a search for the band edges over many further k-points): 9 s on 16 vCPUs (Intel Xeon).", "Together these used 7.7 vCPU-minutes."]}}